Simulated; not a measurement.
{"formula": "Mn2WO5", "space_group": "C2/c", "property": "band gap and magnetic moments under pressure", "method": {"name": "r²SCAN+U (U = 1.7 eV on Mn and 3 eV on W), from cells of slightly less and more volume with the shape and atoms relaxed, at 0 K", "program": "dft", "known_error": "In our tests of r²SCAN on nine mostly stiff crystals without moments, the gap's dE/d ln V was on average 1.0 eV from the measured one and its dE/dP 7 meV per GPa, though a soft crystal's error per GPa can be many times that, and those tests say nothing of a magnet's slopes."}, "notes": ["The slopes leave out spin–orbit coupling, which can change them.", "The remaining notes are on the crystal's structure and ground state.", "In our tests on oxides of divalent Mn or Ni, the gap in r²SCAN with a U was mostly too narrow, by up to 1.8 eV.", "r²SCAN+U can choose the wrong magnetic order, or give one to a crystal that really has none."], "values": {"gap_slope_with_pressure_meV_per_GPa": -33.4, "gap_slope_with_log_volume_eV": 4.91, "least_direct_gap_slope_with_log_volume_eV": 4.91, "log_moment_slope_with_log_volume": 0.12, "hydrostatic_bulk_modulus_GPa": 147}, "structure": {"cell": {"a": 10.829, "b": 5.187, "c": 7.274, "beta": 111.72}, "sites": [["Mn", "8f", 0.1435, 0.4982, 0.2555], ["W", "4a", 0, 0, 0], ["O", "4e", 0, 0.8436, 0.25], ["O", "8f", 0.0801, 0.3092, 0.4614], ["O", "8f", 0.1698, 0.1469, 0.1366]], "relaxed_in": "r²SCAN+U (U = 1.7 eV on Mn and 3 eV on W)", "starting_structure": "a calculated one from the Alexandria database"}, "ground_state": {"method": "r²SCAN+U", "program": "dft", "energy_above_hull_meV_per_atom": 50, "band_gap_eV": 1.88, "band_gap_with_spin_orbit_eV": 1.81, "magnetic_order": "antiferromagnetic"}, "notes_on_the_results": {"notes": ["With 2% less and more volume (steps of 0.02 in ln V), and the shape and atoms relaxed, in the same magnetic order, the pressure changes by +3.09 and −2.79 GPa, which is a bulk modulus of 147 GPa. Each 1% of volume changes a by 0.37%, b by 0.41% and c by 0.26%, and the angles too.", "The r²SCAN+U gap changes by −100 meV when squeezed and by +97 meV when stretched, so dE/d ln V is 4.91 eV and dE/dP is −33.4 meV per GPa.", "The gap stays direct, so the least direct gap has nearly the same slope.", "The integral of the spin density's size, which is 1.21 μB per atom, changes by −0.24% when squeezed and by +0.23% when stretched, so d ln m/d ln V is 0.12."]}, "run_times": {"this_property": ["r²SCAN+U relaxation in a fixed cell, 9 runs (16 atoms, 200 k-points, spin-polarised): from 25 s (1 step) to 51 s (5 steps) on 16 vCPUs (AMD EPYC), summing to 6.1 min.", "r²SCAN+U single point with band energies, 3 runs (16 atoms, 200 k-points, bands at 102 k-points, spin-polarised): 27 to 30 s each on 16 vCPUs, summing to 85 s.", "Together these used 2.0 vCPU-hours."]}}